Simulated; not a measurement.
{"formula": "Ba4P3", "space_group": "Pbam", "property": "refractive index and optical absorption", "method": {"name": "r²SCAN+rVV10 by independent particles, moved to HSE06's gap, without excitons, local fields, phonons or spin–orbit coupling", "program": "dft", "known_error": "In our tests on 54 crystals with direct gaps over 1.2 eV, it missed the refractive index measured below the gap by 3% on average, while Abbe numbers were about a quarter too high, and absorption near the edge was often only half the measured."}, "notes": ["Local fields, which are strong in a molecule or a molecular ion, would lower the index most along its bonds, and can halve the birefringence.", "The onsets share the error of HSE06's gap. In our tests on 150 semiconductors to which it gave 1 to 4 eV, HSE06 missed the measured gap by 0.3 eV on average, and was up to about 1 eV too narrow in ionic ones.", "Coordinates of k are in the reciprocal axes of the conventional cell."], "caution": "Some of these results are doubtful; see the notes after them.", "values": {"refractive_index_at_long_wavelengths": 2.8, "electronic_permittivity": 7.82, "refractive_index_at_589_nm": 3.47, "refractive_index_at_589_nm_by_polarisation": {"along a": 3.44, "along b": 3.37, "along c": 3.61}, "birefringence_at_long_wavelengths": 0.102, "birefringence_at_589_nm": 0.231, "abbe_number": null, "onset_of_direct_absorption_at_1_per_μm_eV": 1.82, "onset_above_band_gap_eV": 0.46, "onset_of_direct_absorption_at_10_per_μm_eV": 2.32, "direct_absorption_at_589_nm_per_μm": 3.4, "efficiency_of_an_ideal_solar_cell_0.5_μm_thick_by_direct_absorption_percent": 19.3}, "structure": {"cell": {"a": 12.553, "b": 13.217, "c": 11.294}, "sites": [["Ba", "4e", 0, 0, 0.1827], ["Ba", "4g", 0.1068, 0.2934, 0], ["Ba", "4g", 0.2255, 0.5829, 0], ["Ba", "4h", 0.1227, 0.1296, 0.5], ["Ba", "8i", 0.096, 0.7367, 0.2815], ["Ba", "8i", 0.172, 0.4336, 0.3182], ["P", "4f", 0, 0.5, 0.1014], ["P", "4g", 0.1371, 0.8609, 0], ["P", "4h", 0.0333, 0.5792, 0.5], ["P", "4h", 0.1373, 0.887, 0.5], ["P", "8i", 0.1648, 0.1785, 0.236]], "relaxed_in": "r²SCAN+rVV10", "starting_structure": "a calculated one from the Materials Project"}, "ground_state": {"method": "r²SCAN+rVV10", "program": "dft", "energy_above_hull_meV_per_atom": 0, "magnetic_order": "none"}, "notes_on_the_results": {"notes": ["Every transition is moved up by 0.44 eV, which makes the least direct gap 1.49 eV, as in HSE06. The band gap in HSE06 is 1.36 eV, and without phonons nothing is absorbed between the two.", "The transition across r²SCAN+rVV10's least direct gap, at the zone-boundary point k = (0, 0, 0.5), is forbidden or nearly so: its Kane energy 2|p|²/m is under 0.01 eV. The first transition at that point whose mean Kane energy is 1 eV or more lies 1.11 eV higher.", "Direct absorption that is under 1 per μm, but can still matter in a thick piece, begins at the least direct gap of 1.49 eV.", "Some polarisation reaches 1 per μm at 1.74 eV, and at 1.95 eV all of them do, a spread of 0.21 eV. By axis, it is first reached at 1.74 eV along a, 1.95 eV along b and 1.80 eV along c.", "Up to 8 eV, the mean ε₂, smoothed, has a peak of 10 at 3.7 eV.", "Light of 589 nm lies above the direct gap, so the index there is the real part of a complex one, which we haven't tested and which can change fast with the wavelength. The mean index rises by 0.3762 from 656 to 486 nm, for an Abbe number of 6.6, which doesn't count, since the crystal absorbs at or near those wavelengths.", "Sunlight (AM1.5G) offers 34.2 mA/cm² above the band gap of 1.36 eV, of which a film 500 nm thick on a mirror, with no reflection at its front, absorbs 20.0 by direct transitions. With only the radiative loss of a perfect absorber with that gap, a film's efficiency would be 19.3%.", "The remaining notes are on the crystal's structure and ground state.", "Learned potentials relaxed some other structures of this formula and put them higher, and DFT didn't calculate them, so one may still be lower.", "At its size, the gap in r²SCAN+rVV10 is typically 20 to 40% too narrow, by our tests, and can be under half the real one."]}, "run_times": {"this_property": ["HSE06 single point with band energies (56 atoms, 2 k-points, bands at 6 k-points): 2.1 min on 32 vCPUs (AMD EPYC).", "r²SCAN+rVV10 single point with independent-particle optics (56 atoms, 3×3×3 k-mesh, 479 empty bands): 33 min on 32 vCPUs (AMD EPYC).", "r²SCAN+rVV10 single point with independent-particle optics (56 atoms, 3×3×3 k-mesh, 1 k-point for the optics, 250 empty bands): 3.0 min on 16 vCPUs (AMD EPYC).", "Together these used 19 vCPU-hours."]}}